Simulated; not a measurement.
{"molecule": "NbBr5", "what": "The cross section and rate for the ionisation of niobium pentabromide by electrons, with its polarisability, in the gas", "formula": "Br5Nb", "about": "Each species is calculated as one molecule in vacuum, in its lowest form found. Molecules are chosen to fill series, and some have never been made.", "series": ["The ions of MBr5, in the gas", "The ions of NbX5, in the gas", "The ions of NbBrₙ, in the gas"], "method": {"structure": "The lowest form found of the neutral, a singlet, from starts that the learned potential OrbMol-v2 proposed. It was relaxed in ωB97X-D3(BJ), in PySCF.", "cross_section": "The binary-encounter-Bethe (BEB) model of Kim and Rudd (Phys. Rev. A 50, 3954), a formula with no fitted constant, on the binding and kinetic energies of Hartree–Fock orbitals from PySCF 2.15.1. Those are in def2-TZVP. The level with the largest share (71%) of the orbital that ωB97X-D3(BJ)'s ion lacks is moved to ωB97M-V's vertical ionisation energy, as is any that lies above that, and the others keep Hartree–Fock's energies, which are often too deep. The rates depend strongly on those levels, so they're rougher than the peak. It's the total over all the ions that a collision gives, but leaves out excitation followed by autoionisation. Orbitals of like energies are listed together. Atoms beyond Ne have that basis uncontracted, and SBKJC core potentials, after Huo and Kim (Chem. Phys. Lett. 319, 576). Ionisation from those cores is left out.", "on_G₀W₀'s_levels": "The same sum, on ωB97X-D3(BJ)'s orbitals in that basis, with their binding energies from PySCF's G₀W₀ (density-fitted, by analytic continuation), and with no level moved. Each estimates a band of the photoelectron spectrum, without spin–orbit coupling, though beyond about 20 eV a real band often breaks up into satellites. Levels that DFT puts deeper than 40 eV only keep DFT's energies, and are marked so. A level's make-up is Löwdin's, in the free atoms' orbitals.", "dipole_and_polarisability": "ωB97M-V without its VV10 term, in PySCF, with all electrons in x2c-TZVPPall and diffuse functions. The polarisability is the electronic part alone, from the dipole in small static fields."}, "checks_against_measurements": ["On 1 measured peak cross section of a transition metal's compound, BEB on Hartree–Fock's levels is off by 0.30 Å² (2.0%), but that is too few to judge. BEB on G₀W₀'s levels is off by 9.7%.", "The rates, and the cross sections away from the peak, aren't checked.", "On 23 measured first photoelectron bands of transition metals' compounds (mostly closed shells), G₀W₀ is off by a mean of 0.25 eV (2.6%) and at most 0.7 eV, which passes the limit of 5% that was set beforehand. Their deeper levels aren't checked.", "On 16 measured polarisabilities (of hydrides, halides, three metallocenes and OsO4), ωB97M-V is off by a mean of 0.31 Å³ (3.6%), which passes the limit of 6% that was set beforehand, as do its trends. It had no case like this one, so this counts as unchecked."], "vertical_ionisation_energy_eV": {"ωB97M-V": 10.1, "PBE0-D3(BJ)": 9.71, "r²SCAN-D4": 9.48, "B2GP-PLYP-D3(BJ)": 9.94, "CCSD(T)": 9.97}, "Hartree–Fock_orbitals_[binding_eV,kinetic_eV,electrons]": [[10.9, 20.3, 4, "moved to the ionisation energy"], [11.3, 19.8, 6], [12.0, 18.5, 2], [13.0, 17.2, 4], [13.3, 18.7, 2], [14.0, 17.4, 4], [14.4, 24.2, 4], [14.8, 22.3, 4], [28.1, 14.5, 4], [28.6, 14.9, 4], [29.1, 13.0, 2], [50.9, 45.9, 6], [80.7, 31.3, 2]], "BEB_cross_section_Å²": {"12 eV": 0.88, "15 eV": 4.03, "20 eV": 10.2, "30 eV": 17.3, "50 eV": 22.2, "70 eV": 22.7, "100 eV": 21.4, "200 eV": 16.2, "500 eV": 9.16, "1000 eV": 5.47}, "its_peak": {"eV": 64, "Å²": 22.8}, "BEB_rate_coefficient_for_Maxwellian_electrons_m³_per_s": {"kT = 2 eV": {"value": 6e-16, "with_the_methods'_highest_and_lowest_ionisation_energies": [6e-16, 7.4e-16]}, "kT = 3 eV": {"value": 5.3e-15, "with_the_methods'_highest_and_lowest_ionisation_energies": [5.3e-15, 6e-15]}, "kT = 5 eV": {"value": 3.5e-14, "with_the_methods'_highest_and_lowest_ionisation_energies": [3.5e-14, 3.8e-14]}, "kT = 10 eV": {"value": 1.8e-13, "with_the_methods'_highest_and_lowest_ionisation_energies": [1.8e-13, 1.8e-13]}}, "on_G₀W₀'s_levels": {"G₀W₀_levels_[binding_eV,kinetic_eV,electrons,make-up]": [[10.1, 20.6, 4, "99% Br 4p"], [10.5, 20.0, 6, "99% Br 4p"], [11.1, 18.8, 2, "100% Br 4p"], [12.0, 18.0, 6, "96% Br 4p"], [12.8, 18.6, 4, "72% Br 4p, 27% Nb 4d"], [13.0, 25.0, 4, "66% Br 4p, 30% Nb 4d"], [13.3, 22.7, 4, "73% Br 4p"], [23.8, 14.7, 4, "92% Br 4s"], [24.4, 15.0, 4, "94% Br 4s"], [24.7, 13.2, 2, "82% Br 4s"], [45.2, 45.6, 6, "98% Nb 4p", "DFT's"], [70.6, 31.4, 2, "98% Nb 4s", "DFT's"]], "BEB_cross_section_Å²": {"12 eV": 1.45, "15 eV": 6.09, "20 eV": 13.0, "30 eV": 20.9, "50 eV": 25.9, "70 eV": 26.1, "100 eV": 24.3, "200 eV": 18.2, "500 eV": 10.2, "1000 eV": 6.06}, "its_peak": {"eV": 61, "Å²": 26.3}, "BEB_rate_coefficient_for_Maxwellian_electrons_m³_per_s": {"kT = 2 eV": 8.9e-16, "kT = 3 eV": 7.4e-15, "kT = 5 eV": 4.6e-14, "kT = 10 eV": 2.2e-13}, "agreement": "Its first level, at 10.08 eV, is 1% below ωB97M-V's vertical ionisation energy without its spin–orbit shift. Its peak is 15% above that on Hartree–Fock's levels, and its rate at kT = 3 eV is 39% above theirs."}, "in_ωB97M-V": {"dipole_moment_D": 0.01, "mean_polarisability_Å³": 24.0}, "atoms_in_ωB97X-D3(BJ)_Å": "Nb 0.000 0.000 0.000; Br -0.759 1.143 -1.970; Br -0.037 2.113 1.240; Br -1.597 -0.923 1.538; Br 2.353 -0.214 0.431; Br 0.029 -2.115 -1.238", "run_times": ["ωB97X-D3(BJ) relaxations of a neutral species, with its vibrations, and its single points in four functionals and with spin–orbit coupling, and its ions at that structure, its Hartree–Fock orbitals and its dipole in small fields, in PySCF (6 atoms): 3,291 s on 8 vCPUs (AMD EPYC).", "ωB97X-D3(BJ) single points of a neutral and its cation, with the neutral's Hartree–Fock orbitals and G0W0 levels, in PySCF (6 atoms): 520 s on 8 vCPUs (AMD EPYC)."]}